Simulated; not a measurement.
{"formula": "GeN2", "space_group": "Pa-3", "property": "core-level shift in X-ray photoemission", "of": {"line": "N 1s", "reference": "TiN, in space group 225"}, "method": {"name": "r²SCAN without spin–orbit coupling, with a core electron taken out of one atom in a supercell of 96 atoms, and the valence electrons relaxed (ΔSCF). Our own script subtracts the reference crystal's result", "program": "VASP 6.6.1, with our DFT code and pydefect 0.10.1 for a charged supercell's images", "known_error": "In our tests on 31 lines of mostly covalent crystals with a gap and no oxygen or halogen, it missed the measured shifts by 0.3 eV on average, usually too high, and by about 0.9 in diamond, AlN and ZnS, while in ionic oxides most shifts were about 1 eV too high."}, "notes": ["The hole leaves the supercell charged. The screening part includes a correction of +0.33 eV for its periodic images, with the electrons' permittivity of 6.7 that our DFT code gives in r²SCAN.", "Counted from the valence band's top, as the known error's measurements of such crystals are too, a shift tells as much of that top as of the atom's charge. Counted from the Fermi level, as most spectra are, the line would lie higher by up to that top's real distance from the conduction band. The top is r²SCAN's, whose error differs between kinds of state, so a small shift between two crystals with unlike tops may be the functional's.", "A positive shift is a higher binding energy than the reference's. The initial-state part is from the level's depth in the ground state, and the screening part is positive where the hole is screened less well than in the reference. Satellites, vibrations and surfaces are left out.", "The level's depth is from the crystal's own cell, and the screening part from two runs of the supercell with the same settings, with the hole and without. There the hole's atom is a species of its own, and the others may have softer PAW files.", "The reference was calculated at its measured structure.", "The remaining notes are on the crystal's structure and ground state.", "The gap in r²SCAN is typically 20 to 30% too narrow, by our tests."], "structure": {"cell": {"a": 4.678}, "sites": [["Ge", "4a", 0, 0, 0], ["N", "8c", 0.4103, 0.4103, 0.4103]], "relaxed_in": "r²SCAN", "starting_structure": "a calculated one from the Open Quantum Materials Database"}, "values": {"binding_energy_from_the_valence_band_top_eV": 398.15, "binding_energy_shift_eV": 0.98, "initial_state_part_eV": 0.09, "screening_part_eV": 0.89, "counted_from": "the valence band's top", "reference_counted_from": "the Fermi level"}, "ground_state": {"method": "r²SCAN", "program": "our DFT code", "energy_above_hull_meV_per_atom": 325, "magnetic_order": "none"}, "run_times": {"this_property": ["Our DFT code, r²SCAN DFPT permittivity and Born charges with their ground state (12 atoms, 250 k-points, further k-points of its own for the field's response): 6 s on 16 vCPUs (AMD EPYC).", "pydefect, image-charge correction: 2 s on 4 vCPUs (Intel Xeon).", "Its runs, timed or not, include those on its reference."]}}